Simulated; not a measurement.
{"material": "amorphous SiO₂/largely crystalline HfO₂ with an oxide layer of Be, at 3.6×10¹⁴ cations/cm²", "family": "thinner and thicker dipole layers between amorphous silica and largely crystalline hafnia", "design": {"dopant": "Be", "codopant": null, "share": 50, "cations": 4}, "added_cations_1e14_per_cm2": {"Be": 3.63}, "method": "Learned potentials made this structure. NEP89 quenched the two films, and PET-MAD relaxed them, and then, with every mass set to 25 u, melted the middle of the stack at 5000 K, held it at 3200 K for 4.5 ps, cooled it to 1400 K in 9 ps and then to 100 K, and relaxed it. r²SCAN at 500 eV (PAW, Γ point, dipole correction) then relaxed it for up to 12 steps, towards 0.12 eV/Å. Atoms tagged 0 stayed where the potentials put them, and those tagged 2 moved as one body. The undoped stacks' and crystalline oxides' values were calculated beforehand in the DFT code, with the same PAW files. A threshold shift is the vacuum step of a blank, which is the same stack with a layer of HfO₂, less this stack's. The blank's layer has as many cations as this one. What HSE06 adds to the blank is taken from a blank with eight. No cell was tested for whether bonds still join the silica to the hafnia.", "check_against_measurements": "At this dose the method failed its check. With La, Al and Y, mean shifts from the blank were 0.165 V off, where predicting no shift gives 0.166, though the three came out in the measured order. From the stack with no layer, which wasn't the check's zero, they were 0.05 V off. The measured values were interpolated or scaled from other doses, and the other elements and quantities are unchecked at this one. No measured shift was compared for Be.", "limits": "There is no silicon channel, gate metal or fixed charge, and the layer was put at the interface by hand. The potentials have no explicit long-range electrostatics. PET-MAD's energies favour large dipoles more than r²SCAN's do, so it probably exaggerates differences between layers. The slab's free faces can set its gap. The melt's height is fixed by an assumed volume for each oxide, which the added thickness mostly repeats.", "note": "This is one small glass. Its step scatters from glass to glass by 0.6 to 1.2 V, depending on the layer, so only the mean of many is a prediction. A state's shares are as the DFT code divides it among the atoms, and another division would give other shares.", "zero_of_the_shifts": "The blank only adds HfO₂ to HfO₂, which should shift nothing, yet its vacuum step lies 0.21 ± 0.05 V from that of the stack with no layer, for an unknown cause. So the zero of these shifts is unsure by about that much, and those from the blank were mostly more negative than the measured ones.", "threshold_shift_of_all_cells_V": {"mean": 0.007, "standard_error": 0.064, "cells": 128, "mean_from_the_stack_with_no_layer": 0.22}, "r2SCAN": {"vacuum_step_hafnia_less_silica_eV": -2.315, "slab_gap_eV": 3.287, "highest_filled_state_shares": {"O": 0.94, "Si": 0.03, "Hf": 0.0, "Be": 0.03}, "lowest_empty_state_shares": {"O": 0.41, "Si": 0.0, "Hf": 0.59, "Be": 0.0}, "threshold_shift_V": 1.554, "largest_force_left_eV_per_angstrom": 0.058, "dopants": {"Be": {"effective_coordination_number": 2.99, "oxygen_bond_angstrom": 1.562, "share_of_its_oxygens_on_Si": 0.58, "share_of_its_oxygens_on_Hf": 0.5}}, "Si_O_Si_bridges": 43, "oxygens_on_one_Si": 10, "O_O_bonds": 0}, "structure_from_the_learned_potentials": {"cell_angstrom": [10.5, 10.5, 27.0], "elements": "O Si O O O Si Si Si Si O O Si O O Si O O Si O O O Si O O O O O Si Si Si O O O O O Si O Si O Si O O O Si Si O O O Si Si O O Si O Si O O O O O O Si O O Si O O O O O O Si Hf O O Hf O Hf O Hf O O Hf O Hf O O O O O Hf Hf Hf O O Hf O O O Hf O Hf O Hf O O O O Hf Hf Hf Hf O Hf O O O Hf O O O O O Hf O Hf O O O O Hf O O O O Hf O O O O O Hf O O Be Be Be O O O Be O", "tags": "00010110100001111010110111100011010001011100000110011110100001100101011122221121112222111111222122112222111122111222211221212211111221112122221111111111", "positions_angstrom": [[9.705, 2.914, 5.206], [5.353, 4.503, 6.617], [2.316, 9.972, 5.731], [6.264, 3.439, 10.477], [0.91, 6.389, 7.547], [9.212, 6.411, 11.708], [5.246, 10.464, 11.632], [0.956, 6.766, 5.948], [1.65, 7.184, 11.584], [6.154, 0.969, 7.813], [7.594, 1.298, 5.645], [10.492, 2.656, 8.357], [0.578, 3.699, 7.261], [7.084, 8.328, 10.367], [4.82, 3.698, 14.562], [1.581, 7.277, 9.97], [2.072, 10.058, 10.144], [9.18, 1.547, 5.983], [5.279, 10.082, 10.046], [6.654, 5.392, 6.238], [1.12, 3.826, 11.628], [2.243, 10.066, 11.759], [1.204, 1.643, 8.735], [0.928, 0.355, 12.369], [1.089, 7.089, 16.272], [6.053, 1.283, 12.033], [5.221, 6.864, 11.992], [7.882, 5.614, 7.243], [3.874, 9.891, 6.268], [2.011, 6.292, 8.733], [0.174, 6.877, 12.189], [6.449, 6.053, 9.894], [5.508, 2.968, 6.1], [2.681, 5.911, 11.911], [10.183, 0.298, 5.634], [0.75, 9.684, 6.197], [4.953, 0.424, 5.565], [7.618, 7.098, 9.49], [9.308, 1.839, 7.582], [2.506, 4.445, 11.037], [10.059, 0.166, 10.175], [3.807, 3.656, 11.342], [0.666, 5.363, 5.125], [6.073, 1.426, 6.247], [3.725, 6.947, 6.43], [9.153, 5.271, 6.399], [5.13, 4.514, 8.238], [2.219, 4.863, 9.478], [10.084, 3.647, 11.208], [10.303, 4.247, 5.94], [4.221, 5.457, 5.973], [9.954, 3.49, 9.622], [0.904, 0.099, 9.179], [8.644, 0.181, 12.627], [6.331, 4.528, 9.351], [3.804, 10.355, 7.832], [9.132, 4.783, 11.887], [2.442, 7.147, 5.494], [4.506, 8.368, 6.193], [0.769, 9.697, 7.83], [0.193, 8.203, 5.731], [6.418, 7.857, 11.806], [5.975, 9.26, 12.458], [7.91, 7.113, 7.894], [4.909, 0.551, 8.782], [2.198, 8.515, 12.29], [7.689, 4.542, 8.465], [4.321, 1.846, 9.502], [3.37, 6.848, 8.026], [3.687, 0.135, 12.148], [9.066, 6.712, 10.139], [9.922, 0.596, 11.761], [0.939, 6.497, 21.437], [0.931, 2.495, 19.869], [0.939, 5.02, 20.053], [4.437, 1.243, 21.449], [6.204, 1.56, 17.387], [0.9, 0.447, 17.713], [2.688, 5.347, 21.869], [7.88, 0.215, 17.869], [6.182, 2.952, 14.123], [6.649, 7.646, 14.681], [6.186, 3.906, 20.343], [6.189, 0.095, 21.875], [0.935, 1.24, 21.449], [7.935, 10.274, 20.055], [6.133, 9.544, 18.281], [1.033, 9.59, 16.283], [9.744, 9.592, 18.231], [4.5, 5.065, 13.846], [9.627, 3.0, 16.246], [4.538, 0.392, 17.872], [7.937, 6.496, 21.44], [4.434, 7.744, 19.861], [0.937, 10.275, 20.047], [0.895, 5.644, 17.714], [2.686, 2.537, 21.823], [7.932, 2.497, 19.863], [9.48, 2.262, 11.834], [9.854, 8.314, 16.334], [6.189, 7.786, 21.817], [7.936, 1.245, 21.447], [4.438, 10.271, 20.06], [2.687, 3.905, 20.347], [6.375, 6.647, 17.569], [2.673, 9.552, 18.28], [0.816, 4.334, 16.153], [9.435, 6.668, 17.481], [6.187, 9.158, 20.345], [9.686, 9.161, 20.333], [2.46, 3.015, 16.334], [7.626, 1.987, 13.062], [2.71, 6.67, 18.115], [4.438, 6.491, 21.444], [2.681, 7.789, 21.814], [9.679, 2.541, 21.825], [7.933, 7.746, 19.854], [2.7, 8.21, 16.751], [2.875, 1.48, 17.607], [9.688, 5.352, 21.867], [4.436, 5.02, 20.054], [4.283, 7.029, 16.233], [9.687, 7.792, 21.804], [4.48, 5.576, 17.691], [4.434, 2.493, 19.864], [2.686, 9.157, 20.339], [7.917, 7.148, 12.473], [0.878, 1.808, 16.175], [7.76, 3.914, 16.567], [9.335, 7.769, 14.614], [7.934, 5.368, 17.919], [9.688, 0.097, 21.865], [6.187, 5.345, 21.868], [6.106, 4.227, 18.335], [2.723, 4.236, 18.029], [6.024, 8.259, 16.339], [2.682, 0.095, 21.868], [8.85, 2.307, 14.618], [7.936, 5.024, 20.052], [0.939, 7.746, 19.85], [6.184, 2.538, 21.818], [9.685, 3.908, 20.348], [9.398, 1.491, 17.567], [9.757, 4.27, 18.248], [4.836, 2.793, 10.564], [7.989, 7.574, 14.039], [6.283, 3.237, 17.041], [7.909, 9.37, 16.43], [4.393, 9.626, 16.318], [4.912, 4.017, 16.263], [4.312, 5.882, 12.627], [3.471, 2.76, 14.687]]}, "structure_after_r2SCAN": {"cell_angstrom": [10.5, 10.5, 27.0], "elements": "O Si O O O Si Si Si Si O O Si O O Si O O Si O O O Si O O O O O Si Si Si O O O O O Si O Si O Si O O O Si Si O O O Si Si O O Si O Si O O O O O O Si O O Si O O O O O O Si Hf O O Hf O Hf O Hf O O Hf O Hf O O O O O Hf Hf Hf O O Hf O O O Hf O Hf O Hf O O O O Hf Hf Hf Hf O Hf O O O Hf O O O O O Hf O Hf O O O O Hf O O O O Hf O O O O O Hf O O Be Be Be O O O Be O", "tags": "00010110100001111010110111100011010001011100000110011110100001100101011122221121112222111111222122112222111122111222211221212211111221112122221111111111", "positions_angstrom": [[9.705, 2.914, 5.206], [5.353, 4.503, 6.617], [2.316, 9.972, 5.731], [6.286, 3.434, 10.473], [0.91, 6.389, 7.547], [9.239, 6.358, 11.702], [5.274, 10.414, 11.615], [0.956, 6.766, 5.948], [1.67, 7.162, 11.57], [6.154, 0.969, 7.813], [7.594, 1.298, 5.645], [10.492, 2.656, 8.357], [0.578, 3.699, 7.261], [7.124, 8.295, 10.406], [4.886, 3.554, 14.563], [1.578, 7.272, 9.964], [2.121, 10.07, 10.122], [9.18, 1.547, 5.983], [5.292, 10.051, 10.027], [6.654, 5.392, 6.238], [1.165, 3.768, 11.619], [2.286, 10.053, 11.732], [1.204, 1.643, 8.735], [0.974, 0.331, 12.358], [1.184, 6.83, 16.326], [6.119, 1.218, 12.01], [5.277, 6.766, 12.054], [7.882, 5.614, 7.243], [3.874, 9.891, 6.268], [2.011, 6.292, 8.733], [0.194, 6.854, 12.17], [6.432, 6.054, 9.882], [5.508, 2.968, 6.1], [2.694, 5.892, 11.912], [10.183, 0.298, 5.634], [0.75, 9.684, 6.197], [4.953, 0.424, 5.565], [7.628, 7.076, 9.491], [9.308, 1.839, 7.582], [2.525, 4.443, 11.025], [10.096, 0.122, 10.166], [3.86, 3.703, 11.335], [0.666, 5.363, 5.125], [6.073, 1.426, 6.247], [3.725, 6.947, 6.43], [9.153, 5.271, 6.399], [5.13, 4.514, 8.238], [2.213, 4.86, 9.477], [10.124, 3.603, 11.212], [10.303, 4.247, 5.94], [4.221, 5.457, 5.973], [9.956, 3.479, 9.632], [0.933, 0.092, 9.167], [8.688, 0.1, 12.582], [6.332, 4.526, 9.345], [3.804, 10.355, 7.832], [9.184, 4.732, 11.918], [2.442, 7.147, 5.494], [4.506, 8.368, 6.193], [0.769, 9.697, 7.83], [0.193, 8.203, 5.731], [6.442, 7.794, 11.828], [5.968, 9.198, 12.463], [7.91, 7.113, 7.894], [4.909, 0.551, 8.782], [2.223, 8.5, 12.245], [7.689, 4.542, 8.465], [4.33, 1.829, 9.536], [3.37, 6.848, 8.026], [3.727, 0.112, 12.148], [9.066, 6.636, 10.135], [9.973, 0.544, 11.743], [1.041, 6.234, 21.46], [1.033, 2.232, 19.892], [1.041, 4.758, 20.076], [4.539, 0.98, 21.472], [6.295, 1.314, 17.396], [1.002, 0.191, 17.697], [2.791, 5.084, 21.892], [7.986, -0.042, 17.897], [6.273, 2.858, 14.129], [6.704, 7.479, 14.693], [6.288, 3.644, 20.366], [6.291, -0.168, 21.899], [1.037, 0.977, 21.472], [8.037, 10.011, 20.078], [6.236, 9.298, 18.309], [1.127, 9.33, 16.297], [9.846, 9.338, 18.257], [4.509, 4.922, 13.871], [9.732, 2.752, 16.234], [4.637, 0.139, 17.897], [8.04, 6.233, 21.463], [4.536, 7.481, 19.885], [1.039, 10.012, 20.071], [0.994, 5.371, 17.737], [2.788, 2.274, 21.846], [8.034, 2.234, 19.886], [9.537, 2.207, 11.829], [9.947, 8.044, 16.371], [6.292, 7.523, 21.84], [8.038, 0.982, 21.47], [4.54, 10.008, 20.083], [2.789, 3.642, 20.37], [6.494, 6.384, 17.598], [2.767, 9.299, 18.309], [0.919, 4.087, 16.165], [9.533, 6.403, 17.524], [6.289, 8.895, 20.368], [9.788, 8.898, 20.356], [2.559, 2.769, 16.335], [7.688, 1.891, 13.032], [2.805, 6.406, 18.164], [4.54, 6.228, 21.467], [2.783, 7.526, 21.837], [9.782, 2.278, 21.848], [8.035, 7.483, 19.878], [2.8, 7.938, 16.806], [2.982, 1.22, 17.593], [9.79, 5.089, 21.89], [4.538, 4.757, 20.077], [4.39, 6.768, 16.304], [9.79, 7.529, 21.827], [4.585, 5.317, 17.732], [4.536, 2.23, 19.887], [2.788, 8.894, 20.362], [7.955, 7.092, 12.486], [0.98, 1.558, 16.184], [7.858, 3.648, 16.592], [9.39, 7.469, 14.673], [8.036, 5.094, 17.944], [9.79, -0.166, 21.888], [6.289, 5.082, 21.891], [6.206, 3.955, 18.36], [2.819, 3.97, 18.045], [6.116, 8.009, 16.384], [2.784, -0.168, 21.891], [8.94, 2.114, 14.606], [8.039, 4.761, 20.075], [1.041, 7.483, 19.874], [6.286, 2.275, 21.841], [9.787, 3.646, 20.371], [9.488, 1.226, 17.542], [9.862, 4.002, 18.273], [4.856, 2.81, 10.548], [8.044, 7.399, 14.056], [6.383, 2.992, 17.049], [8.011, 9.12, 16.464], [4.496, 9.369, 16.363], [5.004, 3.812, 16.275], [4.366, 5.745, 12.634], [3.571, 2.567, 14.68]]}, "run_times": ["melt and quench of 2 cells with the learned potential PET-MAD, 64 runs (152 atoms): 2,042 to 4,110 s each on 4 vCPUs (AMD EPYC, Intel Xeon).", "r²SCAN relaxation, 128 runs (152 atoms): 95 to 919 s each on 16 vCPUs (AMD EPYC, Intel Xeon).", "HSE06 single point, 4 runs (152 atoms): 384 to 696 s each on 16 vCPUs (AMD EPYC, Intel Xeon)."]}